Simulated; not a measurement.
{"formula": "Rb3Hg2Cl5F2", "space_group": "I4/mmm", "property": "relaxed structure and formation energy", "method": {"name": "r²SCAN+rVV10", "program": "dft"}, "notes": ["A learned potential took the relaxation's first steps, and DFT finished it. No distortion of lower symmetry was looked for, except any that an order of spins or orbitals brings, so the crystal may be unstable against one.", "The values with spin–orbit coupling rest on a further run, with no atom moved. All the others leave it out.", "The hull is built from a list of measured and predicted phases of these elements, in the same method. Most of those were relaxed by a learned potential and then loosely by DFT, which in a few left the potential's cell as it was.", "A label such as Rb1 counts that element's sites, in the structure's order.", "The formation energy is relative to bcc Rb, solid Hg, Cl₂ molecules and F₂ molecules.", "Our list of phases has no other structure of this formula, so none was compared."], "caution": "Some of these results are doubtful; see the notes after them.", "values": {"formation_energy_eV_per_atom": -1.751, "energy_above_hull_meV_per_atom": 92, "cohesive_energy_eV_per_atom": 2.78, "band_gap_eV": 0.98, "gap_is_direct": false, "least_direct_gap_eV": 2.38, "density_g_per_cm3": 4.31, "volume_Å3_per_atom": 28.04, "magnetic_order": "none", "formation_energy_with_spin_orbit_eV_per_atom": -1.745, "band_gap_with_spin_orbit_eV": 0.92, "least_direct_gap_with_spin_orbit_eV": 2.33, "dimensions_of_bonding": 3, "is_polar": false, "nearest_neighbours_Å": {"Hg–F": 2.2, "Rb–F": 2.61, "Hg–Cl": 2.63, "Rb–Cl": 3.34}, "neighbours": {"Rb1": "12 Cl (8 at 3.65 and 4 at 3.75 Å) [RbCl₁₂ cuboctahedron]", "Rb2": "1 F at 2.61 Å and 4 Cl at 3.34 Å", "Hg": "1 F at 2.20 Å and 5 Cl (1 at 2.63 and 4 at 2.65 Å) [HgFCl₅ octahedron]", "Cl1": "2 Hg at 2.63 Å (180° apart) and 4 Rb at 3.75 Å", "Cl2": "2 Hg at 2.65 Å (175° apart) and 4 Rb (2 at 3.34 and 2 at 3.65 Å)", "F": "1 Hg at 2.20 Å and 1 Rb at 2.61 Å"}, "lowest_mixture_of_other_formulas": [{"formula": "Rb2HgCl2F2", "space_group": "I4/mmm", "share_of_atoms": 0.583, "formation_energy_eV_per_atom": -2.107, "structure_is_from": "Alexandria"}, {"formula": "RbHgCl3", "space_group": "Pnma", "share_of_atoms": 0.417, "formation_energy_eV_per_atom": -1.474, "structure_is_by_analogy": true}], "energy_above_that_mixture_meV_per_atom": 92}, "structure": {"cell": {"a": 5.304, "c": 23.922}, "sites": [["Rb", "2a", 0, 0, 0], ["Rb", "4e", 0, 0, 0.1894], ["Hg", "4e", 0, 0, 0.3902], ["Cl", "2b", 0, 0, 0.5], ["Cl", "8g", 0, 0.5, 0.1046], ["F", "4e", 0, 0, 0.2984]], "relaxed_in": "r²SCAN+rVV10", "before_relaxation": {"source": "a calculated one from the Alexandria database", "space_group": "I4/mmm", "cell": {"a": 5.429, "c": 24.385}, "sites": [["Rb", "2a", 0, 0, 0], ["Rb", "4e", 0, 0, 0.1901], ["Hg", "4e", 0, 0, 0.3904], ["Cl", "2b", 0, 0, 0.5], ["Cl", "8g", 0, 0.5, 0.1059], ["F", "4e", 0, 0, 0.2985]]}}, "notes_on_the_results": {"notes": ["Through its 5 Cl and 1 F, Hg shares corners with 5 Hg (Hg–Cl–Hg 175 to 180°). That count leaves out Rb.", "No moments survive from a start with parallel spins.", "The band gap is indirect, from the zone-boundary point k = (0.5, 0.5, 0) to Γ. The least direct gap lies at Γ. Here k is in the reciprocal axes of the conventional cell.", "At its size, the gap in r²SCAN+rVV10 is typically 20 to 40% too narrow, by our tests, and can be under half the real one."], "on_the_method": {"known_error": "On compounds with a large volume per atom in our tests, it missed measured formation enthalpies by 0.06 eV per atom and volumes by 1.7% on average. Its competing phases and elements may have used any of our builds. Put on one zero, their energies agreed within 0.13 meV per atom in nine of ten, but about one magnetic run in fifty ended in another state."}}, "run_times": {"relaxation_and_ground_state": ["The learned potential PET-MAD, first guess at the structure, which DFT may not use (12 atoms): 12 s on 4 vCPUs (AMD EPYC).", "r²SCAN+rVV10 single point, 3 runs (12 atoms): from 10 s (25 k-points) to 19 s (147 k-points) on 4 vCPUs (Intel Xeon), summing to 44 s.", "r²SCAN+rVV10 relaxation (12 atoms, 25 k-points, 6 steps): 21 s on 4 vCPUs (Intel Xeon).", "r²SCAN+rVV10 single point with band energies (12 atoms, 25 k-points, bands at 50 k-points): 19 s on 16 vCPUs (Intel Xeon).", "r²SCAN+rVV10 single point with band energies (12 atoms, 25 k-points, bands at 15 k-points): 18 s on 4 vCPUs (Intel Xeon).", "r²SCAN+rVV10+SOC single point with band energies (12 atoms, 25 k-points, bands at 8 k-points): 11 s on 16 vCPUs (Intel Xeon).", "Together these used 14 vCPU-minutes."]}}